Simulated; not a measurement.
{"formula": "NaIr4P12", "space_group": "Im-3", "property": "optical response and colour of a metal", "method": {"name": "r²SCAN", "program": "dft", "known_error": "In our tests on 21 metals, its reflectance near 633 nm missed the measured one by 4 percentage points in the median, but by 19 to 28 in copper, TiN and AuAl₂, and in an earlier test by 38 in VN."}, "notes": ["The spectrum is that of independent particles, without local fields or spin–orbit coupling. The free electrons' damping isn't calculated, but taken as 0.1 eV. The transitions between bands are smeared by 0.1 eV, and their lifetimes, which would smooth peaks and dips, are left out.", "A reflectance is a flat surface's at normal incidence, and the colour is that of its mirror reflection in daylight. They and ε are means over polarisations. The film is free-standing and has that mean ε, and the sunlight is AM1.5G. The sphere is far smaller than the wavelength, and a value for a range is a mean over photon energy.", "The lowest plasmon is taken as the first energy at which ε₁ rises through zero with an ε₂ under 2, or under 5 if that zero is sharp."], "structure": {"cell": {"a": 8.081}, "sites": [["Na", "2a", 0, 0, 0], ["Ir", "8c", 0.25, 0.25, 0.25], ["P", "24g", 0, 0.1396, 0.3551]], "relaxed_in": "r²SCAN", "starting_structure": "a guess, made by putting other elements into another crystal's structure, and relaxing or resizing it with learned potentials"}, "values": {"unscreened_plasma_energy_of_free_electrons_eV": 1.71, "lowest_plasmon_eV": null, "interband_onset_eV": null, "reflectance_percent": {"450 nm": 41, "550 nm": 36, "633 nm": 33, "650 nm": 33}, "permittivity_at_633_nm": {"ε1": 14, "ε2": 1.8}, "interband_ε2": {"0.5 eV": 14, "0.75 eV": 6.8, "1 eV": 3.4, "1.25 eV": 1.6, "1.5 eV": 1.1, "2 eV": 1.8, "3 eV": 8.6, "5 eV": 17}, "colour_CIELAB": {"L*": 66, "a*": 0, "b*": -6, "C*": 6}, "sunlight_absorbed_by_an_opaque_piece_percent": 66, "daylight_through_a_10_nm_film_percent": 54, "absorption_of_a_small_sphere_in_water_um2_per_um3": {"400 to 700 nm": 2.0, "700 to 1350 nm": 1.9}, "mean_interband_ε2_from_800_to_2500_nm": 4.4}, "ground_state": {"method": "r²SCAN", "program": "dft", "energy_above_hull_meV_per_atom": 25, "magnetic_order": "none"}, "notes_on_the_results": {"notes": ["The mean ε₁ first rises through zero at 0.70 eV, but with an ε₂ of 8.4 that is too damped to count as a plasmon. The mean ε has no plasmon up to 21 eV.", "Up to 8 eV, the mean ε₂ of the transitions between bands has a local peak of 25 at 4.5 eV. It is already over 1 at 0.3 eV, the lowest energy that is looked at, so no onset is given.", "Between 0.5 and 5 eV, a small sphere of it in water absorbs with its most prominent peak at 0.76 eV, where its cross-section for each volume is 7.8 μm² per μm³ and ε is 1.2 + 7.3i. By 5 eV that cross-section has risen further, to 28. The sphere's plasmon needs ε₁ near −3.5 and a small ε₂."]}, "run_times": {"this_property": ["r²SCAN single point with independent-particle optics (17 atoms, 256 k-points, 171 bands, k·p interpolation between the k-points): 92 s on 4 vCPUs (Intel Xeon)."]}}